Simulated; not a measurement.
{"formula": "Mg(OH)2", "space_group": "P-3m1", "property": "permittivity and refractive index", "units": {}, "notes": ["The starting structure is a measured one from the Crystallography Open Database, with 5 atoms in the primitive cell.", "A method without structure_from relaxed the crystal itself. Its time sums all of its runs on this crystal, with any search of magnetic orders. A method with structure_from starts from that ground state, whose runs its time leaves out, and so does one with relaxed_again_from, which then relaxes the crystal by its own method. Runs on elements and free atoms, which many crystals share, are mostly left out too. Machines differ, so like runs' times can differ severalfold. K-points are counted before symmetry."], "calculated": {"the local density approximation": [{"method": "LDA", "program": "our DFT code", "structure_from": "LDA", "calculation": "the dielectric response", "qualified_as": {"refractive index": "of the electrons alone, at long wavelengths", "birefringence": "of the electrons alone, at long wavelengths; in size"}, "values": {"static permittivity": 9.83, "electronic permittivity": 2.78, "refractive index": 1.67, "birefringence": 0.00875}, "details": {"static permittivity": "a mean over directions, with 12.5 along a and 4.53 along c of the calculated P-3m1 cell", "electronic permittivity": "a mean over directions, with 2.79 along a and 2.76 along c of the calculated P-3m1 cell", "refractive index": "a mean over directions, with 1.67 along a and 1.66 along c of the calculated P-3m1 cell"}, "vCPU_hours": 0.04, "longest_run": "Our DFT code, LDA DFPT Γ-point phonons, permittivity and Born charges with their ground state (5 atoms, 288 k-points, 288-point k-mesh for the field's response in a reduced basis): 36 s on 4 vCPUs (Intel Xeon)"}], "GGAs": [{"method": "BLYP", "program": "our DFT code", "structure_from": "BLYP", "calculation": "the dielectric response", "qualified_as": {"refractive index": "of the electrons alone, at long wavelengths", "birefringence": "of the electrons alone, at long wavelengths; in size"}, "values": {"static permittivity": 6.21, "electronic permittivity": 2.47, "refractive index": 1.57, "birefringence": 0.00118}, "details": {"static permittivity": "a mean over directions, with 7.47 along a and 3.68 along c of the calculated P-3m1 cell"}, "vCPU_hours": 0.029, "longest_run": "Our DFT code, BLYP DFPT Γ-point phonons, permittivity and Born charges with their ground state (5 atoms, 240 k-points, 288-point k-mesh for the field's response in a reduced basis): 26 s on 4 vCPUs (Intel Xeon)"}, {"method": "PBE", "program": "our DFT code", "structure_from": "PBE", "calculation": "the dielectric response", "qualified_as": {"refractive index": "of the electrons alone, at long wavelengths", "birefringence": "of the electrons alone, at long wavelengths; in size"}, "values": {"static permittivity": 6.93, "electronic permittivity": 2.6, "refractive index": 1.61, "birefringence": 0.00788}, "details": {"static permittivity": "a mean over directions, with 8.39 along a and 4.02 along c of the calculated P-3m1 cell", "electronic permittivity": "a mean over directions, with 2.61 along a and 2.58 along c of the calculated P-3m1 cell"}, "vCPU_hours": 0.049, "longest_run": "Our DFT code, PBE DFPT Γ-point phonons, permittivity and Born charges with their ground state (5 atoms, 240 k-points, 288-point k-mesh for the field's response in a reduced basis): 44 s on 4 vCPUs (Intel Xeon)"}, {"method": "PBEsol", "program": "our DFT code", "structure_from": "PBEsol", "calculation": "the dielectric response", "qualified_as": {"refractive index": "of the electrons alone, at long wavelengths", "birefringence": "of the electrons alone, at long wavelengths; in size"}, "values": {"static permittivity": 8.23, "electronic permittivity": 2.73, "refractive index": 1.65, "birefringence": 0.0126}, "details": {"static permittivity": "a mean over directions, with 10.2 along a and 4.38 along c of the calculated P-3m1 cell", "electronic permittivity": "a mean over directions, with 2.74 along a and 2.7 along c of the calculated P-3m1 cell", "refractive index": "a mean over directions, with 1.66 along a and 1.64 along c of the calculated P-3m1 cell"}, "vCPU_hours": 0.019, "longest_run": "Our DFT code, PBEsol DFPT Γ-point phonons, permittivity and Born charges with their ground state (5 atoms, 245 k-points, 384-point k-mesh for the field's response in a reduced basis): 17 s on 4 vCPUs (Intel Xeon)"}, {"method": "revPBE", "program": "our DFT code", "structure_from": "revPBE", "calculation": "the dielectric response", "qualified_as": {"refractive index": "of the electrons alone, at long wavelengths", "birefringence": "of the electrons alone, at long wavelengths; in size"}, "caution": "Some of these results are doubtful; see the notes after them.", "values": {"static permittivity": 5.28, "electronic permittivity": 2.29, "refractive index": 1.51, "birefringence": 0.0267}, "details": {"static permittivity": "a mean over directions, with 6.42 along a and 2.99 along c of the calculated P-3m1 cell", "electronic permittivity": "a mean over directions, with 2.31 along a and 2.23 along c of the calculated P-3m1 cell", "refractive index": "a mean over directions, with 1.52 along a and 1.49 along c of the calculated P-3m1 cell"}, "vCPU_hours": 0.021, "longest_run": "Our DFT code, revPBE DFPT Γ-point phonons, permittivity and Born charges with their ground state (5 atoms, 196 k-points, 256-point k-mesh for the field's response in a reduced basis): 19 s on 4 vCPUs (Intel Xeon)", "notes_on_the_results": {"notes": ["Its layers, chains or molecules are all but unbound in this functional, so its volume probably depends on where the relaxation stopped."]}}, {"method": "RPBE", "program": "our DFT code", "structure_from": "RPBE", "calculation": "the dielectric response", "qualified_as": {"refractive index": "of the electrons alone, at long wavelengths", "birefringence": "of the electrons alone, at long wavelengths; in size"}, "caution": "Some of these results are doubtful; see the notes after them.", "values": {"static permittivity": 5.07, "electronic permittivity": 2.23, "refractive index": 1.49, "birefringence": 0.0362}, "details": {"static permittivity": "a mean over directions, with 6.19 along a and 2.83 along c of the calculated P-3m1 cell", "electronic permittivity": "a mean over directions, with 2.26 along a and 2.15 along c of the calculated P-3m1 cell", "refractive index": "a mean over directions, with 1.5 along a and 1.47 along c of the calculated P-3m1 cell"}, "vCPU_hours": 0.021, "longest_run": "Our DFT code, RPBE DFPT Γ-point phonons, permittivity and Born charges with their ground state (5 atoms, 196 k-points, 256-point k-mesh for the field's response in a reduced basis): 19 s on 4 vCPUs (Intel Xeon)", "notes_on_the_results": {"notes": ["Its relaxation moved far from the starting structure, so its bonding may differ from the real crystal's.", "Its layers, chains or molecules are all but unbound in this functional, so its volume probably depends on where the relaxation stopped."]}}], "GGAs with dispersion forces": [{"method": "PBE+D3", "program": "our DFT code", "structure_from": "PBE+D3", "calculation": "the dielectric response", "qualified_as": {"refractive index": "of the electrons alone, at long wavelengths", "birefringence": "of the electrons alone, at long wavelengths; in size"}, "values": {"static permittivity": 7.73, "electronic permittivity": 2.66, "refractive index": 1.63, "birefringence": 0.01}, "details": {"static permittivity": "a mean over directions, with 9.45 along a and 4.28 along c of the calculated P-3m1 cell", "electronic permittivity": "a mean over directions, with 2.68 along a and 2.64 along c of the calculated P-3m1 cell", "refractive index": "a mean over directions, with 1.64 along a and 1.63 along c of the calculated P-3m1 cell"}, "vCPU_hours": 0.032, "longest_run": "Our DFT code, PBE+D3 DFPT Γ-point phonons, permittivity and Born charges with their ground state (5 atoms, 245 k-points, 384-point k-mesh for the field's response in a reduced basis): 29 s on 4 vCPUs (Intel Xeon)"}, {"method": "revPBE+D3", "program": "our DFT code", "structure_from": "revPBE+D3", "calculation": "the dielectric response", "qualified_as": {"refractive index": "of the electrons alone, at long wavelengths", "birefringence": "of the electrons alone, at long wavelengths; in size"}, "values": {"static permittivity": 7.76, "electronic permittivity": 2.64, "refractive index": 1.63, "birefringence": 0.0113}, "details": {"static permittivity": "a mean over directions, with 9.49 along a and 4.29 along c of the calculated P-3m1 cell", "electronic permittivity": "a mean over directions, with 2.66 along a and 2.62 along c of the calculated P-3m1 cell", "refractive index": "a mean over directions, with 1.63 along a and 1.62 along c of the calculated P-3m1 cell"}, "vCPU_hours": 0.014, "longest_run": "Our DFT code, revPBE+D3 DFPT Γ-point phonons, permittivity and Born charges with their ground state (5 atoms, 245 k-points, 384-point k-mesh for the field's response in a reduced basis): 13 s on 4 vCPUs (Intel Xeon)"}], "meta-GGAs": [{"method": "r²SCAN", "program": "our DFT code", "structure_from": "r²SCAN+rVV10", "calculation": "the dielectric response", "qualified_as": {"refractive index": "of the electrons alone, at long wavelengths", "birefringence": "of the electrons alone, at long wavelengths; in size"}, "values": {"electronic permittivity": 2.53, "refractive index": 1.59, "birefringence": 0.0039}, "details": {"electronic permittivity": "a mean over directions, with 2.52 along a and 2.53 along c of the calculated P-3m1 cell"}, "vCPU_hours": 0.13, "longest_run": "Our DFT code, r²SCAN+rVV10 finite-difference Γ-point phonons with their ground state (5 atoms, 288 k-points): 1.7 min on 4 vCPUs (Intel Xeon)", "time_is_shared_with": ["r²SCAN+rVV10"]}, {"method": "r²SCAN", "program": "our DFT code", "structure_from": "r²SCAN", "calculation": "the dielectric response", "qualified_as": {"refractive index": "of the electrons alone, at long wavelengths", "birefringence": "of the electrons alone, at long wavelengths; in size"}, "values": {"static permittivity": 7.08, "electronic permittivity": 2.51, "refractive index": 1.58, "birefringence": 0.004}, "details": {"static permittivity": "a mean over directions, with 8.63 along a and 3.98 along c of the calculated P-3m1 cell", "electronic permittivity": "a mean over directions, with 2.5 along a and 2.52 along c of the calculated P-3m1 cell", "refractive index": "a mean over directions, with 1.58 along a and 1.59 along c of the calculated P-3m1 cell"}, "vCPU_hours": 0.062, "longest_run": "Our DFT code, r²SCAN DFPT Γ-point phonons, permittivity and Born charges with their ground state (5 atoms, 245 k-points, 384-point k-mesh for the field's response in a reduced basis): 56 s on 4 vCPUs (Intel Xeon)"}, {"method": "r²SCAN", "program": "our DFT code", "structure_from": "r²SCAN+D4", "calculation": "the dielectric response", "qualified_as": {"refractive index": "of the electrons alone, at long wavelengths", "birefringence": "of the electrons alone, at long wavelengths; in size"}, "values": {"electronic permittivity": 2.52, "refractive index": 1.59, "birefringence": 0.00397}, "details": {"electronic permittivity": "a mean over directions, with 2.51 along a and 2.53 along c of the calculated P-3m1 cell"}, "vCPU_hours": 0.043, "longest_run": "Our DFT code, r²SCAN+D4 finite-difference Γ-point phonons with their ground state (5 atoms, 288 k-points): 31 s on 4 vCPUs (Intel Xeon)", "time_is_shared_with": ["r²SCAN+D4"]}, {"method": "r²SCAN+D3", "program": "our DFT code", "structure_from": "r²SCAN+D3", "calculation": "the dielectric response", "qualified_as": {"refractive index": "of the electrons alone, at long wavelengths", "birefringence": "of the electrons alone, at long wavelengths; in size"}, "values": {"static permittivity": 7.36, "electronic permittivity": 2.53, "refractive index": 1.59, "birefringence": 0.00359}, "details": {"static permittivity": "a mean over directions, with 9.02 along a and 4.05 along c of the calculated P-3m1 cell", "electronic permittivity": "a mean over directions, with 2.52 along a and 2.54 along c of the calculated P-3m1 cell"}, "vCPU_hours": 0.029, "longest_run": "Our DFT code, r²SCAN+D3 DFPT Γ-point phonons, permittivity and Born charges with their ground state (5 atoms, 288 k-points): 26 s on 4 vCPUs (Intel Xeon)"}, {"method": "r²SCAN+D4", "program": "our DFT code", "structure_from": "r²SCAN+D4", "calculation": "the dielectric response", "values": {"static permittivity": 7.24}, "details": {"static permittivity": "a mean over directions, with 8.85 along a and 4.02 along c of the calculated P-3m1 cell"}, "vCPU_hours": 0.043, "longest_run": "Our DFT code, r²SCAN+D4 finite-difference Γ-point phonons with their ground state (5 atoms, 288 k-points): 31 s on 4 vCPUs (Intel Xeon)", "time_is_shared_with": ["r²SCAN"]}, {"method": "r²SCAN+rVV10", "program": "our DFT code", "structure_from": "r²SCAN+rVV10", "calculation": "the dielectric response", "values": {"static permittivity": 7.36}, "details": {"static permittivity": "a mean over directions, with 9.01 along a and 4.05 along c of the calculated P-3m1 cell"}, "vCPU_hours": 0.13, "longest_run": "Our DFT code, r²SCAN+rVV10 finite-difference Γ-point phonons with their ground state (5 atoms, 288 k-points): 1.7 min on 4 vCPUs (Intel Xeon)", "time_is_shared_with": ["r²SCAN"]}, {"method": "r²SCAN+rVV10", "program": "VASP 6.6.1", "structure_from": "r²SCAN+rVV10", "calculation": "the dielectric response", "qualified_as": {"refractive index": "of the electrons alone, at long wavelengths", "birefringence": "of the electrons alone, at long wavelengths; in size"}, "notes": ["VASP calculated the response to a field from finite fields, and the vibrations at Γ from displacements in r²SCAN+rVV10, for the crystal as our DFT code relaxed it."], "values": {"static permittivity": 7.49, "electronic permittivity": 2.51, "refractive index": 1.58, "birefringence": 0.00217}, "details": {"static permittivity": "a mean over directions, with 9.21 along a and 4.05 along c of the calculated P-3m1 cell", "refractive index": "a mean over directions, with 1.58 along a and 1.59 along c of the calculated P-3m1 cell"}}], "hybrid functionals": [{"method": "B3LYP", "program": "our DFT code", "structure_from": "B3LYP", "calculation": "the dielectric response", "qualified_as": {"refractive index": "of the electrons alone, at long wavelengths", "birefringence": "of the electrons alone, at long wavelengths; in size"}, "values": {"static permittivity": 6.18, "electronic permittivity": 2.35, "refractive index": 1.53, "birefringence": 0.0131}, "details": {"static permittivity": "a mean over directions, with 7.46 along a and 3.62 along c of the calculated P-3m1 cell", "electronic permittivity": "a mean over directions, with 2.34 along a and 2.38 along c of the calculated P-3m1 cell", "refractive index": "a mean over directions, with 1.53 along a and 1.54 along c of the calculated P-3m1 cell"}, "vCPU_hours": 0.36, "longest_run": "Our DFT code, B3LYP DFPT Γ-point phonons with their ground state (5 atoms, 245 k-points): 40 s on 16 vCPUs (Intel Xeon)"}, {"method": "HSE06", "program": "our DFT code", "structure_from": "HSE06", "calculation": "the dielectric response", "qualified_as": {"refractive index": "of the electrons alone, at long wavelengths", "birefringence": "of the electrons alone, at long wavelengths; in size"}, "values": {"static permittivity": 6.54, "electronic permittivity": 2.41, "refractive index": 1.55, "birefringence": 0.00914}, "details": {"static permittivity": "a mean over directions, with 7.93 along a and 3.77 along c of the calculated P-3m1 cell", "electronic permittivity": "a mean over directions, with 2.4 along a and 2.43 along c of the calculated P-3m1 cell", "refractive index": "a mean over directions, with 1.55 along a and 1.56 along c of the calculated P-3m1 cell"}, "vCPU_hours": 0.91, "longest_run": "Our DFT code, HSE06 DFPT permittivity and Born charges with their ground state (5 atoms, 75 k-points, 144-point k-mesh for the field's response in a reduced basis, 48-point k-mesh for the exact exchange in that response): 2.6 min on 16 vCPUs (Intel Xeon)"}, {"method": "HSE06+D3", "program": "our DFT code", "structure_from": "HSE06+D3", "calculation": "the dielectric response", "qualified_as": {"refractive index": "of the electrons alone, at long wavelengths", "birefringence": "of the electrons alone, at long wavelengths; in size"}, "values": {"static permittivity": 7.24, "electronic permittivity": 2.47, "refractive index": 1.57, "birefringence": 0.00743}, "details": {"static permittivity": "a mean over directions, with 8.86 along a and 4 along c of the calculated P-3m1 cell", "electronic permittivity": "a mean over directions, with 2.47 along a and 2.49 along c of the calculated P-3m1 cell", "refractive index": "a mean over directions, with 1.57 along a and 1.58 along c of the calculated P-3m1 cell"}, "vCPU_hours": 2.0, "longest_run": "Our DFT code, HSE06 DFPT permittivity and Born charges with their ground state (5 atoms, 72 k-points, 72-point k-mesh for the field's response in a reduced basis, 4×4×4 k-mesh for the exact exchange in that response): 6.2 min on 16 vCPUs (Intel Xeon)"}, {"method": "HSEsol", "program": "our DFT code", "structure_from": "HSEsol", "calculation": "the dielectric response", "qualified_as": {"refractive index": "of the electrons alone, at long wavelengths", "birefringence": "of the electrons alone, at long wavelengths; in size"}, "values": {"static permittivity": 7.38, "electronic permittivity": 2.5, "refractive index": 1.58, "birefringence": 0.00696}, "details": {"static permittivity": "a mean over directions, with 9.06 along a and 4.02 along c of the calculated P-3m1 cell", "electronic permittivity": "a mean over directions, with 2.49 along a and 2.51 along c of the calculated P-3m1 cell", "refractive index": "a mean over directions, with 1.58 along a and 1.59 along c of the calculated P-3m1 cell"}, "vCPU_hours": 0.82, "longest_run": "Our DFT code, HSEsol DFPT permittivity and Born charges with their ground state (5 atoms, 72 k-points, 72-point k-mesh for the field's response in a reduced basis, 4×4×4 k-mesh for the exact exchange in that response): 1.9 min on 16 vCPUs (Intel Xeon)"}, {"method": "PBE0", "program": "our DFT code", "structure_from": "PBE0", "calculation": "the dielectric response", "qualified_as": {"refractive index": "of the electrons alone, at long wavelengths", "birefringence": "of the electrons alone, at long wavelengths; in size"}, "values": {"static permittivity": 6.6, "electronic permittivity": 2.41, "refractive index": 1.55, "birefringence": 0.00945}, "details": {"static permittivity": "a mean over directions, with 8.01 along a and 3.79 along c of the calculated P-3m1 cell", "electronic permittivity": "a mean over directions, with 2.4 along a and 2.43 along c of the calculated P-3m1 cell", "refractive index": "a mean over directions, with 1.55 along a and 1.56 along c of the calculated P-3m1 cell"}, "vCPU_hours": 0.89, "longest_run": "Our DFT code, PBE0 DFPT Γ-point phonons with their ground state (5 atoms, 245 k-points): 2.8 min on 16 vCPUs (Intel Xeon)"}, {"method": "r²SCAN0", "program": "our DFT code", "structure_from": "r²SCAN0", "calculation": "the dielectric response", "qualified_as": {"refractive index": "of the electrons alone, at long wavelengths", "birefringence": "of the electrons alone, at long wavelengths; in size"}, "values": {"static permittivity": 6.79, "electronic permittivity": 2.38, "refractive index": 1.54, "birefringence": 0.0142}, "details": {"static permittivity": "a mean over directions, with 8.28 along a and 3.81 along c of the calculated P-3m1 cell", "electronic permittivity": "a mean over directions, with 2.37 along a and 2.41 along c of the calculated P-3m1 cell", "refractive index": "a mean over directions, with 1.54 along a and 1.55 along c of the calculated P-3m1 cell"}, "vCPU_hours": 0.76, "longest_run": "Our DFT code, r²SCAN0 DFPT Γ-point phonons with their ground state (5 atoms, 288 k-points): 1.9 min on 16 vCPUs (Intel Xeon)"}, {"method": "r²SCANh", "program": "our DFT code", "structure_from": "r²SCANh", "calculation": "the dielectric response", "qualified_as": {"refractive index": "of the electrons alone, at long wavelengths", "birefringence": "of the electrons alone, at long wavelengths; in size"}, "values": {"static permittivity": 6.95, "electronic permittivity": 2.45, "refractive index": 1.57, "birefringence": 0.00928}, "details": {"static permittivity": "a mean over directions, with 8.48 along a and 3.9 along c of the calculated P-3m1 cell", "electronic permittivity": "a mean over directions, with 2.44 along a and 2.47 along c of the calculated P-3m1 cell", "refractive index": "a mean over directions, with 1.56 along a and 1.57 along c of the calculated P-3m1 cell"}, "vCPU_hours": 0.68, "longest_run": "Our DFT code, r²SCANh DFPT permittivity and Born charges with their ground state (5 atoms, 75 k-points): 1.8 min on 16 vCPUs (Intel Xeon)"}]}}